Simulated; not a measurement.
{"material": "amorphous Ti₀.₉B₀.₁O₁.₁₉N₀.₅₁ on GaN", "family": "amorphous insulators on GaN and silicon carbide", "design": {"channel": "GaN", "host": "Ti", "guest": "B", "share": 0.1, "nitrogen": 0.3}, "what": "one cell of amorphous Ti₀.₉B₀.₁O₁.₁₉N₀.₅₁", "formula": "Ti36B4N20O48", "method": "Quenched from the melt with the learned potential PET-MAD, which also gave the vibrations, and relaxed with its cell in r²SCAN (our DFT code). The gap with vibrations is from one snapshot, so its difference from the gap at rest is noisy. A gap is at Γ. It passes over one filled level for every 20 anions, and up to as many empty ones that are spread over fewer than ten atoms. The number of empty levels that are passed over is 0 in r²SCAN, 0 in HSE06, and in dielectric-dependent PBE0 0 at rest and 1 in the snapshot. So those four gaps may not all end on the same level. With no empty level passed over in each, and the same filled ones, the gaps would be 2.39, 3.34, 3.47 and 3.39 eV. Our DFT code is version 0.2.0, and VASP is version 6.6.1, in our patched build r10. PET-MAD gives forces in two ways, as the gradient of its energy and by a quicker direct prediction, which needn't agree with it. This cell was quenched with the gradient, and the glasses in the method's own check against measurements with the direct forces. The optical permittivity is from r²SCAN in VASP.", "check_against_measurements": {"summary": "Barriers for holes were compared with 18 photoemission values from three groups, mostly of simple oxides on GaN. A change of insulator within one group's values was 0.63 eV off, against 1.03 eV for predicting no change, but among the metal oxides alone it was hardly better than predicting no change. Barriers for electrons failed the same check (1.6 eV off, no better than no change), and oxynitrides, the interface's own dipole and the other properties are unchecked.", "properties": {"barrier for holes": {"bar": "missed, with an error in a change of 0.63 eV, where 0.5 was allowed and predicting no change gives 1.03", "least_change_taken_as_resolved": "0.65 eV"}}, "failed": {"barrier for electrons": "an error in a change of 1.63 eV, against a bar of 0.50 and 1.60 for predicting no change"}}, "known_limit": "Against 12 measured cases on GaN and SiC, ten of this method's conduction edges were within about 0.8 eV, as often high as low. MgO's was about 3 eV too low, and that of an oxide of Al and Ti 1.5 eV too high. So a change in the barrier for electrons between insulators was no better than predicting none.", "caveats": ["By our own rule, a cell is partly crystallised if its cations' strongest Bragg peak is over half a perfect crystal's. Glassy ones have 0.15 to 0.4 of it, and some lie between.", "The hybrid's gaps of these glasses can miss those of real films by about 2 eV either way. Silica's is 9.9 eV against a measured 8.9 (Afanas'ev and Stesmans, 2000), and MgO's barriers on GaN are 2.3 eV for holes and 0.1 for electrons, against a measured 1.2 and 2.8 (Supardan and colleagues, 2019)."], "quench_ps": 14.1, "partly_crystallised": false, "density_g_cm3": 3.52, "optical_permittivity_zz": 5.746, "gap_ev": {"r2scan": 2.389, "hse06": 3.339, "dielectric_dependent_pbe0": 3.469, "dielectric_dependent_pbe0_with_vibrations": 3.48}, "cations": {"B": {"anions_around": 3.0, "median_bond_angstrom": 1.438}, "Ti": {"anions_around": 5.5, "median_bond_angstrom": 1.962}}, "largest_force_left_ev_angstrom": 0.03, "structure_from_learned_potential": {"lattice_angstrom": [[10.938, 0.0, 0.0], [0.0, 10.938, 0.0], [0.0, 0.0, 10.938]], "sites_fractional": [["O", 0.6035, 0.9191, 0.5961], ["Ti", 0.1459, 0.8324, 0.2916], ["N", 0.4739, 0.0989, 0.6392], ["O", 0.6653, 0.324, 0.3054], ["Ti", 0.0904, 0.1984, 0.6142], ["Ti", 0.3067, 0.6327, 0.4055], ["N", 0.3836, 0.6404, 0.0621], ["O", 0.1564, 0.5068, 0.4083], ["Ti", 0.5536, 0.6026, 0.0711], ["O", 0.3914, 0.3518, 0.7378], ["O", 0.2523, 0.9464, 0.2239], ["Ti", 0.6876, 0.0948, 0.9225], ["Ti", 0.8899, 0.7786, 0.2955], ["O", 0.6518, 0.9507, 0.8527], ["O", 0.852, 0.6146, 0.2683], ["O", 0.2386, 0.3131, 0.4984], ["Ti", 0.3919, 0.7482, 0.9058], ["Ti", 0.5032, 0.3967, 0.2556], ["N", 0.6071, 0.5465, 0.2412], ["N", 0.8297, 0.8495, 0.1427], ["O", 0.066, 0.1283, 0.4637], ["O", 0.0045, 0.0942, 0.7029], ["O", 0.249, 0.1465, 0.6609], ["O", 0.9987, 0.9254, 0.3237], ["N", 0.6841, 0.6188, 0.4534], ["Ti", 0.3471, 0.0246, 0.7587], ["Ti", 0.9413, 0.7001, 0.6535], ["O", 0.962, 0.3385, 0.5795], ["N", 0.1336, 0.359, 0.7176], ["O", 0.0038, 0.9302, 0.0006], ["N", 0.1918, 0.5143, 0.136], ["O", 0.1935, 0.956, 0.8022], ["O", 0.6993, 0.216, 0.6392], ["Ti", 0.5794, 0.812, 0.7484], ["Ti", 0.9727, 0.2499, 0.9723], ["Ti", 0.8305, 0.2618, 0.2312], ["O", 0.9543, 0.5949, 0.0205], ["N", 0.5605, 0.7323, 0.9151], ["O", 0.3276, 0.5576, 0.5699], ["O", 0.9561, 0.1677, 0.138], ["Ti", 0.2415, 0.2756, 0.823], ["O", 0.7634, 0.2885, 0.0727], ["Ti", 0.4284, 0.2647, 0.9982], ["Ti", 0.5577, 0.2723, 0.7072], ["O", 0.3512, 0.5992, 0.8194], ["N", 0.8482, 0.2285, 0.4181], ["O", 0.5431, 0.6547, 0.6681], ["O", 0.6757, 0.5215, 0.9775], ["Ti", 0.3736, 0.1966, 0.515], ["B", 0.282, 0.6098, 0.1392], ["O", 0.1927, 0.7617, 0.4317], ["Ti", 0.6948, 0.5714, 0.6232], ["Ti", 0.1731, 0.4768, 0.5822], ["Ti", 0.596, 0.7059, 0.3267], ["N", 0.372, 0.4922, 0.3137], ["O", 0.6823, 0.0188, 0.0735], ["Ti", 0.9648, 0.4407, 0.7316], ["Ti", 0.94, 0.771, 0.0334], ["O", 0.4049, 0.2635, 0.3342], ["Ti", 0.0035, 0.5444, 0.1632], ["N", 0.882, 0.3545, 0.862], ["O", 0.9067, 0.4054, 0.25], ["Ti", 0.7597, 0.8508, 0.5256], ["Ti", 0.6651, 0.2361, 0.4721], ["O", 0.748, 0.7558, 0.6666], ["N", 0.7085, 0.8482, 0.3569], ["N", 0.2736, 0.3518, 0.9751], ["Ti", 0.675, 0.8381, 0.0088], ["Ti", 0.7233, 0.3741, 0.9332], ["O", 0.7722, 0.413, 0.5036], ["O", 0.4828, 0.9682, 0.2418], ["B", 0.5572, 0.0304, 0.5611], ["O", 0.8471, 0.992, 0.534], ["O", 0.6055, 0.4435, 0.7163], ["O", 0.1005, 0.1824, 0.9006], ["Ti", 0.2477, 0.3711, 0.3338], ["Ti", 0.7444, 0.5015, 0.3413], ["Ti", 0.0362, 0.9747, 0.8221], ["B", 0.1828, 0.4126, 0.0506], ["Ti", 0.3179, 0.1121, 0.2568], ["Ti", 0.8738, 0.0196, 0.0965], ["N", 0.5963, 0.2424, 0.8882], ["N", 0.4208, 0.864, 0.766], ["N", 0.5806, 0.7661, 0.1497], ["O", 0.3658, 0.8812, 0.0162], ["Ti", 0.4004, 0.8307, 0.164], ["O", 0.8033, 0.7672, 0.9337], ["N", 0.6001, 0.0781, 0.4414], ["Ti", 0.6395, 0.9924, 0.2915], ["N", 0.0327, 0.7273, 0.1979], ["N", 0.8457, 0.5579, 0.7002], ["O", 0.3638, 0.1447, 0.8741], ["O", 0.9055, 0.7556, 0.4887], ["B", 0.8668, 0.3283, 0.5003], ["O", 0.4154, 0.1619, 0.1179], ["O", 0.0597, 0.3781, 0.0499], ["O", 0.9825, 0.8308, 0.758], ["O", 0.201, 0.2291, 0.2441], ["Ti", 0.9265, 0.0637, 0.411], ["O", 0.8001, 0.0722, 0.2612], ["O", 0.2694, 0.7067, 0.226], ["Ti", 0.4325, 0.524, 0.7064], ["O", 0.3243, 0.0721, 0.4232], ["O", 0.8569, 0.095, 0.9322], ["O", 0.4438, 0.7314, 0.3853], ["O", 0.4929, 0.4005, 0.0902], ["O", 0.5184, 0.3115, 0.5285], ["N", 0.0693, 0.5844, 0.6577]]}, "structure_after_r2scan": {"lattice_angstrom": [[11.105, 0.1, 0.393], [0.1, 10.761, 0.026], [0.393, 0.026, 11.126]], "sites_fractional": [["O", 0.5941, 0.9153, 0.5945], ["Ti", 0.144, 0.8304, 0.2977], ["N", 0.4712, 0.1026, 0.6457], ["O", 0.6706, 0.3238, 0.3112], ["Ti", 0.0973, 0.2015, 0.6217], ["Ti", 0.3071, 0.6342, 0.4056], ["N", 0.3902, 0.6294, 0.0702], ["O", 0.1666, 0.5113, 0.4186], ["Ti", 0.5573, 0.5982, 0.0732], ["O", 0.3867, 0.3595, 0.7381], ["O", 0.2549, 0.9461, 0.2418], ["Ti", 0.6991, 0.089, 0.8932], ["Ti", 0.8897, 0.7799, 0.297], ["O", 0.6681, 0.9401, 0.83], ["O", 0.8379, 0.6245, 0.2565], ["O", 0.2437, 0.3133, 0.5025], ["Ti", 0.3944, 0.7488, 0.9169], ["Ti", 0.5119, 0.3908, 0.2559], ["N", 0.6133, 0.5429, 0.2349], ["N", 0.8378, 0.8636, 0.1498], ["O", 0.0826, 0.1145, 0.4798], ["O", 0.0042, 0.1006, 0.7106], ["O", 0.2511, 0.1536, 0.6704], ["O", 0.9965, 0.9302, 0.3275], ["N", 0.6746, 0.6116, 0.4492], ["Ti", 0.3426, 0.0258, 0.764], ["Ti", 0.9333, 0.6983, 0.6391], ["O", 0.9609, 0.3299, 0.5758], ["N", 0.1295, 0.3607, 0.7179], ["O", 0.997, 0.9248, 0.9801], ["N", 0.1935, 0.5086, 0.1466], ["O", 0.1896, 0.9501, 0.793], ["O", 0.6943, 0.2158, 0.6382], ["Ti", 0.5782, 0.8128, 0.7481], ["Ti", 0.9725, 0.2598, 0.9751], ["Ti", 0.8369, 0.2569, 0.2321], ["O", 0.9654, 0.5974, 0.024], ["N", 0.5611, 0.7311, 0.912], ["O", 0.3283, 0.5681, 0.5723], ["O", 0.9525, 0.1601, 0.1333], ["Ti", 0.239, 0.2821, 0.8247], ["O", 0.7785, 0.304, 0.078], ["Ti", 0.4241, 0.2604, 0.9986], ["Ti", 0.5518, 0.2744, 0.7125], ["O", 0.3456, 0.609, 0.824], ["N", 0.8626, 0.2192, 0.4107], ["O", 0.5387, 0.6613, 0.6653], ["O", 0.6703, 0.5209, 0.9648], ["Ti", 0.3792, 0.1956, 0.5176], ["B", 0.2833, 0.6032, 0.1462], ["O", 0.1881, 0.7653, 0.4351], ["Ti", 0.6894, 0.5714, 0.6146], ["Ti", 0.1807, 0.4796, 0.5888], ["Ti", 0.6, 0.7061, 0.3203], ["N", 0.3787, 0.4923, 0.3164], ["O", 0.6808, 0.0133, 0.0417], ["Ti", 0.9574, 0.4399, 0.7218], ["Ti", 0.9411, 0.7743, 0.0401], ["O", 0.4127, 0.2587, 0.3324], ["Ti", 0.0037, 0.5441, 0.1641], ["N", 0.8856, 0.3599, 0.8638], ["O", 0.9041, 0.4105, 0.2558], ["Ti", 0.7527, 0.8546, 0.5229], ["Ti", 0.6656, 0.2414, 0.4765], ["O", 0.7415, 0.7527, 0.6592], ["N", 0.7047, 0.8503, 0.3596], ["N", 0.2763, 0.3542, 0.9777], ["Ti", 0.6717, 0.8337, 0.997], ["Ti", 0.7266, 0.369, 0.9402], ["O", 0.7787, 0.4061, 0.4957], ["O", 0.4828, 0.973, 0.2446], ["B", 0.5527, 0.0315, 0.5655], ["O", 0.8439, 0.9884, 0.5429], ["O", 0.5935, 0.4465, 0.7051], ["O", 0.104, 0.1933, 0.9022], ["Ti", 0.2543, 0.3729, 0.3396], ["Ti", 0.745, 0.4975, 0.3344], ["Ti", 0.0319, 0.9644, 0.8097], ["B", 0.1842, 0.4107, 0.058], ["Ti", 0.3224, 0.1088, 0.2669], ["Ti", 0.8542, 0.0254, 0.0877], ["N", 0.6026, 0.2406, 0.8832], ["N", 0.4223, 0.8698, 0.7833], ["N", 0.5847, 0.7666, 0.1462], ["O", 0.3612, 0.8734, 0.0343], ["Ti", 0.4061, 0.8268, 0.1764], ["O", 0.8072, 0.7581, 0.9463], ["N", 0.5971, 0.0826, 0.4482], ["Ti", 0.6309, 0.9967, 0.3004], ["N", 0.0342, 0.7264, 0.203], ["N", 0.8387, 0.5524, 0.6834], ["O", 0.3619, 0.1483, 0.8743], ["O", 0.8989, 0.7504, 0.4768], ["B", 0.8744, 0.3207, 0.4939], ["O", 0.4021, 0.1547, 0.1145], ["O", 0.0617, 0.3801, 0.0573], ["O", 0.9744, 0.8301, 0.7374], ["O", 0.2045, 0.2281, 0.2629], ["Ti", 0.9473, 0.0608, 0.4316], ["O", 0.7612, 0.0898, 0.2351], ["O", 0.2668, 0.703, 0.2302], ["Ti", 0.4269, 0.5338, 0.7054], ["O", 0.331, 0.0704, 0.4338], ["O", 0.8598, 0.1057, 0.9239], ["O", 0.4427, 0.7366, 0.3657], ["O", 0.5005, 0.3846, 0.0954], ["O", 0.5197, 0.3136, 0.527], ["N", 0.0618, 0.5846, 0.6522]]}, "run_times": ["r²SCAN and HSE06 on the channel's crystal in our DFT code (4 atoms): 11 s on 16 vCPUs (Intel Xeon).", "melt and quench of the insulator on the channel with PET-MAD, 10 runs (292 atoms): 612 to 6,033 s each on 16 vCPUs (AMD EPYC, Intel Xeon).", "r²SCAN relaxation of the stack in our DFT code, 10 runs (382 atoms): 418 to 1,935 s each on 16 vCPUs (AMD EPYC, Intel Xeon).", "melt, quench and vibrations of the glass with PET-MAD, on its energy's gradient, 6 runs (108 atoms): 3,358 to 4,838 s each on 4 vCPUs (AMD EPYC).", "r²SCAN relaxation of the glass in our DFT code, 6 runs (108 atoms): 186 to 357 s each on 16 vCPUs (AMD EPYC, Intel Xeon).", "levels of the glass in our DFT code, once with HSE06 and twice with dielectric-dependent PBE0, 6 runs (108 atoms): 272 to 725 s each on 16 vCPUs (AMD EPYC, Intel Xeon)."]}